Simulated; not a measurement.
{"formula": "Co2Se3", "space_group": "P-31c", "property": "altermagnetism and spin splitting", "method": {"name": "r²SCAN", "program": "dft", "known_error": "Its classing of a given order agreed with a second analysis for all 137 antiferromagnets in our tests, so it is as sure as the calculated order and structure."}, "notes": ["The remaining notes are on the crystal's structure and ground state.", "Without a U, r²SCAN can turn an insulating sulfide or selenide with moments into a metal, as r²SCAN did GaV₄S₈ in our tests, though most such metals had no gap in HSE06 either.", "r²SCAN can give a metal moments that are too large, or that the real one lacks, and can choose the wrong order."], "structure": {"cell": {"a": 6.159, "c": 10.532}, "sites": [["Co", "2b", 0, 0, 0], ["Co", "2c", "1/3", "2/3", 0.25], ["Co", "4f", "1/3", "2/3", 0.5051], ["Se", "12i", 0.0028, 0.3338, 0.1151]], "relaxed_in": "r²SCAN", "starting_structure": "a calculated one from the Open Quantum Materials Database"}, "values": {"is_altermagnet": false, "largest_spin_moment_within_a_sphere_μB": 2.0}, "ground_state": {"method": "r²SCAN", "program": "dft", "energy_above_hull_meV_per_atom": 15, "magnetic_order": "antiferromagnetic"}, "notes_on_the_results": {"notes": ["In the calculated order, spins are parallel out to 6.16 Å, and opposed in all of the Co2–Co2 pairs at 6.35 Å and in all at 8.85 Å. An element's sites are numbered as they come in the structure. The real crystal's pattern can be another.", "It isn't an altermagnet, since an inversion takes one spin's atoms to the other's, which makes the two spins' bands the same at every k-point. None of the orders that were searched is one."]}}